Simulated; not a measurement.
{"formula": "GdAl2", "space_group": "Fd-3m", "property": "optical response and colour of a metal", "method": {"name": "r²SCAN", "program": "dft", "known_error": "In our tests on 21 metals, its reflectance near 633 nm missed the measured one by 4 percentage points in the median, but by 19 to 28 in copper, TiN and AuAl₂, and in an earlier test by 38 in VN."}, "notes": ["The spectrum is that of independent particles, without local fields or spin–orbit coupling. The free electrons' damping isn't calculated, but taken as 0.1 eV. The transitions between bands are smeared by 0.1 eV, and their lifetimes, which would smooth peaks and dips, are left out.", "A reflectance is a flat surface's at normal incidence, and the colour is that of its mirror reflection in daylight. They and ε are means over polarisations. The film is free-standing and has that mean ε, and the sunlight is AM1.5G. The sphere is far smaller than the wavelength, and a value for a range is a mean over photon energy.", "These are the figures of the magnetic order that is given, and can change much with that order. The plasma energy and colour can be far off if the moments are false. r²SCAN misplaces the f levels of Gd, so the transitions from or to them are unreliable.", "The lowest plasmon is taken as the first energy at which ε₁ rises through zero with an ε₂ under 2, or under 5 if that zero is sharp. The strongest peak of energy loss can lie far higher. Over 8 eV ε₁ often grazes zero, so the plasmon can be many eV wide, and another zero could have counted. Its energy hasn't been tested against measurement.", "The remaining notes are on the crystal's structure and ground state.", "r²SCAN can choose the wrong magnetic order in a metal."], "values": {"unscreened_plasma_energy_of_free_electrons_eV": 3.73, "lowest_plasmon_eV": 14.49, "interband_onset_eV": null, "reflectance_percent": {"450 nm": 55, "550 nm": 56, "633 nm": 59, "650 nm": 60}, "permittivity_at_633_nm": {"ε1": -3.2, "ε2": 24}, "interband_ε2": {"0.5 eV": 51, "0.75 eV": 51, "1 eV": 33, "1.25 eV": 29, "1.5 eV": 32, "2 eV": 23, "3 eV": 17, "5 eV": 8.5}, "plasmonic_quality_−ε1/ε2_at_633_nm": 0.13, "colour_CIELAB": {"L*": 80, "a*": 1, "b*": 1, "C*": 2}, "sunlight_absorbed_by_an_opaque_piece_percent": 41, "daylight_through_a_10_nm_film_percent": 20, "absorption_of_a_small_sphere_in_water_um2_per_um3": {"400 to 700 nm": 13, "700 to 1350 nm": 4.3}, "mean_interband_ε2_from_800_to_2500_nm": 39}, "structure": {"origin_choice": 2, "cell": {"a": 7.889}, "sites": [["Gd", "8a", 0.125, 0.125, 0.125], ["Al", "16d", 0.5, 0.5, 0.5]], "relaxed_in": "r²SCAN", "starting_structure": "a calculated one from the Materials Project"}, "ground_state": {"method": "r²SCAN", "program": "dft", "energy_above_hull_meV_per_atom": 0, "magnetic_order": "ferromagnetic"}, "notes_on_the_results": {"notes": ["The mean ε₁ first rises through zero at 1.00 eV, but with an ε₂ of 34 that is too damped to count as a plasmon. The lowest zero that is sharp, or has little loss, is the plasmon at 14.49 eV.", "The mean ε₂ of the transitions between bands is already over 1 at 0.3 eV, the lowest energy that is looked at, so no onset is given. A clear window, in which it stays under 1 just above the plasmon, is looked for only where the plasmon lies under 5 eV.", "The absorption of a small sphere of it in water has no strong, clear peak between 0.5 and 5 eV, but rises to 57 μm² per μm³ by 5 eV. The sphere's plasmon needs ε₁ near −3.5 and a small ε₂."]}, "run_times": {"this_property": ["r²SCAN single point with independent-particle optics (6 atoms, 1,024 k-points, 60 empty bands, spin-polarised): 2.8 min on 4 vCPUs (AMD EPYC)."]}}